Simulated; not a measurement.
{"formula": "Co5IrPt6", "space_group": "Immm", "property": "orbital make-up of the electronic states", "method": {"name": "r²SCAN, with Löwdin's projections of the states", "program": "our DFT code", "known_error": "In our tests on 61 crystals, our DFT code and VASP agreed within 0.05 eV on a centre and 1 point on a share nine times in ten, but another choice of orbitals often changes a share by 10 to 60% of itself, and typically moves a centre by 0.1 eV, or by 0.3 for an early metal's d and 0.7 for a metal's p."}, "notes": ["Our DFT code projects the states on free atoms' orbitals, made orthogonal by Löwdin's method, and our own script averages over energy, so counts and shares are approximate.", "A shell's centre is the mean energy of the middle 80% of its filled states, over all its element's atoms, and its marks are the means around their 10% and 90% points. Its count includes its share of the bonds, so a formally empty shell has one too.", "Energies are from the Fermi level, and states are counted down to −12 eV. A shell may have gaps between its marks, so its centre is a mean and needn't be a level. Weight in a distant band can pull a mark far out, and the centre too.", "Densities of states are of both spins, and are converged to about 5%, except beside narrow peaks and in dips. Those at the Fermi level are averaged over about 0.1 eV, so beside a steep edge they take in its tail.", "The rest of the states lies in shells that aren't named, such as most elements' outer s, or in no orbital, as between the atoms. Most metals' empty p shells aren't projected on, so their neighbours' counts and shares take in part of that weight.", "These states are calculated without spin–orbit coupling, which would split Ir 5d and Pt 5d.", "The remaining notes are on the crystal's structure and ground state.", "r²SCAN puts the magnetic metals Cr, Fe and Co too low in energy beside many of their compounds, so one that has been made can seem unstable, most of all where that element is among its competing phases.", "The magnetic orders were compared without spin–orbit coupling, which is strong on Ir, and can change which is lowest.", "r²SCAN can give a metal moments that are too large, or that the real one lacks, and can choose the wrong order."], "structure": {"cell": {"a": 3.822, "b": 7.585, "c": 11.335}, "sites": [["Co", "2a", 0, 0, 0], ["Co", "4i", 0, 0, 0.3353], ["Co", "4j", 0.5, 0, 0.1666], ["Ir", "2d", 0.5, 0, 0.5], ["Pt", "4h", 0, 0.2571, 0.5], ["Pt", "8l", 0, 0.2446, 0.168]], "relaxed_in": "r²SCAN", "starting_structure": "a calculated one from the Alexandria database"}, "values": {"filled_shells": {"Co 3d": {"electrons_per_atom": 7.6, "centre_eV": -2.82, "lower_mark_eV": -5.2, "upper_mark_eV": -0.7}, "Ir 5d": {"electrons_per_atom": 8.0, "centre_eV": -3.22, "lower_mark_eV": -6.3, "upper_mark_eV": -0.6}, "Pt 5d": {"electrons_per_atom": 9.0, "centre_eV": -3.84, "lower_mark_eV": -6.3, "upper_mark_eV": -1.2}}, "states_at_the_fermi_level_per_eV_per_atom": 0.57, "mean_states_per_eV_per_atom_in_ranges_from_the_fermi_level": {"−1.5 to 0 eV": 1.13, "−0.3 to 0 eV": 0.65, "0 to 0.3 eV": 0.69, "0 to 1.5 eV": 0.89}, "shares_at_the_fermi_level_percent": {"Co 3d": 51, "Pt 5d": 26, "Ir 5d": 12, "the rest": 12}, "states_at_the_fermi_level_per_eV_per_atom_of_its_element": {"Co 3d": 0.69, "Ir 5d": 0.8, "Pt 5d": 0.29}}, "ground_state": {"method": "r²SCAN", "program": "our DFT code", "energy_above_hull_meV_per_atom": 30, "magnetic_order": "ferromagnetic"}, "notes_on_the_results": {"notes": ["Within 1.5 eV of the Fermi level the density of states, per eV and atom and averaged over about 0.1 eV, is highest (1.51) at −1.40 eV. Within 1.5 eV of the Fermi level it is lowest (0.51) at the upper end of that range."]}, "run_times": {"this_property": ["Our DFT code, r²SCAN single point with density of states (12 atoms, 10×10×10 k-mesh, 19×19×19 k-mesh for the density of states, spin-polarised): 4.4 min on 16 vCPUs (AMD EPYC)."]}}